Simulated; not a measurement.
{"material": "amorphous Hf₈₅Si₁₅ oxynitride with 22% N", "nominal_atomic_percent": {"Hf": 30.34, "N": 14.15, "O": 50.16, "Si": 5.35}, "how_its_cells_were_made": "The learned potential PET-MAD-S 1.6 cooled 6 melts of about 99 atoms (starting temperature 4300 to 4500 K) at 95 to 290 K/ps, with its pressure corrected to DFT's, to 45% of their starting temperature, and then to 300 K in a few ps. VASP, in r²SCAN+rVV10 without spin, then relaxed each glass's atoms and volume at 0 K. Springs kept the hot anions from pairing. So fast a quench leaves more disorder than a real glass has, and the composition may really crystallise or unmix.", "cell": "Number 6 of 6. One cell's values scatter about the glass's.", "atoms_in_the_cell": {"Hf": 30, "N": 14, "O": 51, "Si": 6}, "structure": {"method": "A learned potential's quench, last relaxed in r²SCAN+rVV10 by our DFT code.", "cubic_cell_side_angstrom": 10.792, "positions_angstrom": {"Hf": [[5.72, 6.79, 7.41], [6.49, 9.18, 3.68], [1.31, 1.23, 1.58], [10.33, 7.99, 4.56], [3.0, 3.84, 6.95], [10.38, 3.17, 7.32], [4.36, 2.03, 10.09], [0.12, 7.08, 0.51], [4.08, 0.56, 2.74], [1.18, 3.98, 10.34], [4.76, 9.3, 8.95], [2.71, 5.51, 1.88], [2.45, 8.58, 2.86], [7.91, 5.9, 2.14], [3.6, 0.82, 7.19], [7.42, 7.99, 10.23], [8.89, 5.4, 5.56], [6.86, 0.32, 0.56], [8.47, 9.14, 6.98], [9.42, 9.42, 1.88], [5.27, 5.68, 3.89], [6.28, 2.52, 3.78], [2.94, 6.77, 8.89], [5.25, 5.31, 10.59], [3.05, 7.23, 5.79], [10.15, 10.58, 9.67], [8.38, 4.92, 9.6], [10.56, 7.04, 7.95], [9.13, 2.45, 1.01], [6.08, 3.73, 7.07]], "N": [[1.07, 3.1, 5.61], [7.04, 6.15, 0.23], [3.97, 8.17, 7.44], [4.08, 5.42, 7.64], [2.08, 1.12, 3.48], [9.32, 7.4, 6.3], [1.72, 0.38, 6.32], [2.52, 10.21, 1.45], [10.42, 9.34, 8.02], [7.9, 0.33, 7.61], [0.27, 9.05, 0.06], [7.01, 8.26, 8.22], [8.6, 1.34, 10.22], [4.41, 2.63, 7.97]], "O": [[0.28, 8.41, 2.66], [2.61, 2.57, 0.25], [0.78, 5.25, 1.07], [5.65, 3.41, 10.57], [8.55, 9.67, 10.65], [1.69, 8.36, 4.79], [1.22, 0.43, 10.21], [2.7, 5.19, 5.41], [5.26, 10.58, 7.01], [5.89, 0.43, 3.73], [6.99, 4.48, 3.31], [4.6, 2.52, 2.96], [6.2, 1.01, 9.46], [10.15, 0.56, 1.72], [6.47, 7.15, 3.09], [7.74, 3.01, 8.26], [10.47, 1.14, 7.76], [0.23, 5.68, 5.04], [3.09, 5.21, 10.5], [9.1, 6.32, 3.73], [1.51, 3.71, 8.26], [7.01, 5.51, 6.27], [9.26, 6.8, 9.61], [10.07, 3.64, 9.56], [0.96, 6.31, 9.56], [7.49, 1.86, 2.04], [1.62, 6.97, 7.25], [2.16, 7.36, 1.29], [4.9, 7.16, 9.59], [8.7, 4.4, 0.87], [2.8, 8.77, 9.8], [6.52, 1.89, 5.86], [5.29, 4.01, 5.18], [4.73, 5.3, 1.84], [3.42, 2.11, 5.61], [9.03, 7.47, 1.26], [9.12, 3.44, 5.79], [8.73, 8.92, 3.72], [7.31, 9.77, 1.99], [1.83, 4.29, 3.2], [0.27, 2.85, 1.06], [4.94, 0.82, 0.92], [3.36, 6.72, 3.49], [5.11, 7.06, 5.39], [9.67, 5.16, 7.61], [10.14, 9.98, 5.58], [7.13, 9.85, 5.53], [5.94, 9.33, 10.63], [4.33, 9.32, 3.37], [6.52, 5.15, 8.67], [3.66, 0.27, 9.11]], "Si": [[7.65, 1.47, 8.82], [1.9, 1.63, 5.09], [1.86, 9.72, 10.75], [0.2, 10.59, 6.84], [1.33, 4.55, 4.7], [6.69, 0.37, 6.44]]}}, "density": {"method": "The volume that VASP's r²SCAN+rVV10 gave after the learned potential's quench.", "known_error": "It was 4% from the measured density (root mean square) in 45 oxide glasses and dense films.", "g_per_cm3": 8.63}, "thermal_conductivity": {"method": "Calculated by the harmonic theory of Allen and Feldman, in r²SCAN+rVV10 without spin, by our plane-wave PAW DFT code. That relaxed the cell's atoms again at its volume, to 0.003 eV/Å, and found its force constants by perturbation theory, at 500 eV and Γ. They were interpolated to 4×4×4 wavevectors, with the long-ranged forces of the Born charges. A mode's diffusivity sums its couplings to the others by the heat flux, and we gave that sum's delta function a Gaussian's standard deviation of 1.2 meV, which is four spacings of the lower half of the modes. The modes have Bose–Einstein statistics, and the structure is frozen at every temperature. Anharmonicity, the long free paths of sound waves, any electrons' heat and a film's interfaces are left out.", "known_error": "It usually reads low, and it failed its check on films. For about 55 bulk oxide glasses at room temperature, it gave a median 0.8 of the measured value, and 0.65 to 1.1 for eight in ten. About a quarter of those were measured as diffusivities, which we multiplied by our own heat capacities. For 19 oxide and nitride films the median was 0.8 too, but that range was 0.5 to 1.6, and it predicted the changes between one laboratory's films no better than assuming none. In–Zn and In–Ga–Zn oxides read 0.45 to 0.75, and no oxide of Hf or Zr could be checked. Other temperatures are nearly unchecked, and the cold values can be much lower still, as Si₃N₄'s was at 100 K.", "at_300_k_w_per_m_k": 0.782, "along_x_y_and_z_at_300_k_w_per_m_k": [0.792, 0.772, 0.782], "by_temperature_w_per_m_k": {"100 K": 0.369, "150 K": 0.518, "200 K": 0.634, "250 K": 0.719, "300 K": 0.782, "400 K": 0.861, "500 K": 0.906, "600 K": 0.933}}, "dielectric_response": {"method": "Perturbation theory in r²SCAN+rVV10 by our DFT code, on a shifted 2×2×2 mesh, with the ions' part from the harmonic modes at Γ. One soft mode can dominate that part in a cell.", "known_error": "These weren't themselves checked against measurements. In 356 oxide cells both constants were a median 2% above those of a method in VASP, whose static constant erred by about 25% against measured oxides. That one was 1.6 to 1.8 times too high for five of nine films with much La or Zr, and only 0.4 to 0.6 of the four highest measured constants, those of Nb₂O₅, SrTa₂O₆, LaLuO₃ and a bismuth borate.", "electronic_dielectric_constant": 4.63, "static_dielectric_constant": 19.0, "mean_born_charges_e": {"Hf": 4.86, "N": -2.93, "O": -2.46, "Si": 3.47}}, "notes_on_the_results": {"remarks": ["1 of the 6 melts showed Bragg peaks at first, and ended amorphous only when cooled again, faster."]}, "run_times": ["r²SCAN+rVV10 relaxation, perturbation theory with a field and Allen–Feldman sums in our DFT code (101 atoms): 847 s on 16 vCPUs (AMD EPYC)."]}